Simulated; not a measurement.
{"formula": "BeSe", "space_group": "P4_2/mnm", "property": "Seebeck coefficient against doping and temperature", "of": {"carriers": "electrons"}, "method": {"name": "Boltzmann equation at a constant relaxation time, on HSE06's bands with spin–orbit coupling, as our own script fitted them to its levels and r²SCAN's", "program": "The DFT code and BoltzTraP2 26.3.1", "known_error": "In our only tests with gaps over 1 eV in r²SCAN, on three oxides and TiCoSb, whose gaps reach 2.2 eV, it fell short of all 14 measured coefficients, typically by a third."}, "notes": ["BoltzTraP2 interpolated the bands from 152 k-points that symmetry leaves distinct, and misses further points near the edges by about 1 meV.", "Each mass is that of one parabolic band with as many electrons and the same conductivity or Seebeck coefficient.", "The values without an axis are for grains of all orientations side by side.", "While one sign of carrier conducts, the coefficient depends on how the relaxation time changes with energy, and not on its length. The second set of values has scattering in proportion to the density of states, which in doped crystals missed measurements by more, nearly always falling short, and sometimes had the wrong sign.", "Doping only moves the Fermi level in the static crystal's bands, which is crude at 10²¹ per cm³. Phonon drag and polarons are left out, and whether the crystal can be so doped or so heated isn't calculated.", "The remaining notes are on the crystal's structure and ground state.", "The gap in r²SCAN is typically 20 to 30% too narrow, by our tests."], "values": {"net_doping_per_cm3": [1e+18, 1e+19, 1e+20, 1e+21], "seebeck_coefficient_microvolt_per_K": {"300 K": [-448, -254, -92, -30], "600 K": [-538, -341, -158, -61], "900 K": [-595, -397, -209, -92]}, "seebeck_coefficient_with_scattering_by_density_of_states_microvolt_per_K": {"300 K": [-399, -209, -64, 7], "600 K": [-489, -294, -118, 1], "900 K": [-540, -342, -156, -11]}, "seebeck_coefficient_by_axis_microvolt_per_K": {"a": {"300 K": [-447, -253, -92, -27], "600 K": [-537, -340, -158, -56], "900 K": [-593, -395, -207, -84]}, "c": {"300 K": [-449, -255, -94, -35], "600 K": [-540, -343, -160, -72], "900 K": [-599, -402, -214, -106]}}, "conductivity_over_relaxation_time_1e18_per_ohm_m_s": {"300 K": [0.063, 0.63, 6.2, 54], "600 K": [0.062, 0.61, 6.0, 53], "900 K": [0.06, 0.6, 5.9, 52]}, "conductivity_over_relaxation_time_by_axis_1e18_per_ohm_m_s": {"a": {"300 K": [0.066, 0.66, 6.4, 54], "600 K": [0.064, 0.64, 6.3, 53], "900 K": [0.062, 0.62, 6.1, 51]}, "c": {"300 K": [0.057, 0.57, 5.7, 54], "600 K": [0.057, 0.56, 5.6, 54], "900 K": [0.056, 0.56, 5.5, 54]}}, "fermi_level_above_the_conduction_band_bottom_eV": {"300 K": [-0.07, 0.0, 0.1, 0.46], "600 K": [-0.19, -0.07, 0.08, 0.45], "900 K": [-0.34, -0.16, 0.05, 0.42]}, "conductivity_mass_in_electron_masses": {"300 K": [0.45, 0.45, 0.46, 0.52], "600 K": [0.46, 0.46, 0.47, 0.53], "900 K": [0.47, 0.47, 0.48, 0.54]}, "seebeck_mass_in_electron_masses": {"300 K": [0.7, 0.7, 0.71, 0.99], "600 K": [0.71, 0.71, 0.71, 1.0], "900 K": [0.73, 0.73, 0.75, 1.1]}, "highest_power_factor_over_relaxation_time_1e10_W_per_m_K2_s": {"300 K": 5.5, "600 K": 20, "900 K": 44}, "doping_at_that_power_factor_per_cm3": {"300 K": 5e+19, "600 K": 1e+21, "900 K": 1e+21}, "seebeck_coefficient_at_that_power_factor_microvolt_per_K": {"300 K": -128, "600 K": -61, "900 K": -92}, "with_a_coefficient_of_at_least_100_microvolt_per_K": {"highest_power_factor_over_relaxation_time_1e10_W_per_m_K2_s": {"600 K": 15, "900 K": 37}, "doping_at_that_power_factor_per_cm3": {"600 K": 2e+20, "900 K": 7e+20}, "seebeck_coefficient_at_that_power_factor_microvolt_per_K": {"600 K": -130, "900 K": -101}}, "gap_of_these_bands_eV": 3.6}, "structure": {"cell": {"a": 6.267, "c": 3.666}, "sites": [["Be", "4f", 0.1691, 0.1691, 0], ["Se", "4g", 0.191, 0.809, 0]], "relaxed_in": "r²SCAN", "starting_structure": "a calculated one from the Alexandria database"}, "ground_state": {"method": "r²SCAN", "program": "dft", "energy_above_hull_meV_per_atom": 62, "magnetic_order": "none"}, "notes_on_the_results": {"notes": ["The bands are r²SCAN's, corrected by a fit to HSE06's own levels at 45 k-points. Near the edges the fit misses a point that is left out of it by about 3 meV, on average.", "The bands have a gap of 3.60 eV, against a gap of 3.22 eV in r²SCAN with spin–orbit coupling.", "Within 0.3 eV of their bottom, the conduction bands have minima at a point near k = (0, 0, 0.3) (2 valleys). Here k is in the reciprocal axes of the conventional cell. Valleys with a barrier of under 15 meV between them count as one.", "The highest power factor is sought among the dopings of 10¹⁷ to 10²¹ per cm³ that give the coefficient the carriers' own sign, and leave the Fermi level within 0.5 eV of the gap. At 600 and 900 K it is still rising at one of those limits. At 600 and 900 K its coefficient is under 100 μV/K in size, so the carriers' own conduction of heat would leave a poor thermoelectric.", "The remaining notes are on the crystal's structure and ground state.", "The crystal lies 62 meV per atom above another structure of this formula, one from the Materials Project in space group F-43m."]}, "run_times": {"this_property": ["r²SCAN+SOC single point with band energies, 3 runs (8 atoms, 72 k-points): from 7 s (bands at 36 k-points) to 16 s (bands at 112 k-points) on 16 vCPUs, summing to 34 s.", "r²SCAN+SOC single point with band energies (8 atoms, 72 k-points, bands at 9 k-points): 7 s on 4 vCPUs (Intel Xeon).", "Gaussian-process model of a hybrid's correction to the bands, 3 runs: 1 s each on 4 vCPUs (AMD EPYC), summing to 3 s.", "HSE06+SOC single point with band energies, 2 runs (8 atoms, 45 k-points, light settings): 27 s (bands at 16 k-points) and 49 s (bands at 20 k-points) on 16 vCPUs.", "BoltzTraP2, band interpolation and Boltzmann transport (8 atoms, 8 bands, 152 irreducible k-points): 4 s on 4 vCPUs (AMD EPYC).", "BoltzTraP2, band interpolation and search for valleys (8 atoms, 8 bands, 152 irreducible k-points): 2 s on 4 vCPUs (AMD EPYC).", "Together these used 30 vCPU-minutes."]}}